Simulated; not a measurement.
{"film": "amorphous In–Ga–Zn oxide (In:Ga:Zn = 1:3:6)", "defect": "one H in an oxygen vacancy", "method": "Plane-wave PAW DFT in VASP 6.6.1, with the potentials In_d, Ga_d_GW, Zn, O and H, at 450 eV, in a periodic amorphous cell of about 72 metal atoms, made self-consistent at the one k-point (¼, ¼, ¼). Each run begins with a rough one in PBEsol, which in a charged cell gives a BRMIX warning, as it starts from neutral atoms. Every run is a single point at a structure that r²SCAN relaxed in our DFT code, in a cell that a learned potential had quenched. A defect's structure is a minimum from a search about one site. It needn't be the lowest there, nor its charge the stable one. The cell has one defect for about 100 O, and a uniform background cancels any charge. Its O are matched to the perfect film's by the least movement, which also names any vacant site, and a distance from the defect is from the nearest of that site and its H. r²SCAN and LAK are meta-GGAs, and HSE06 is a screened hybrid. A shift is a core electron's binding energy, as XPS sees it, less its element's mean in the perfect cell. An initial-state shift has no hole, and is that of the depth of r²SCAN's 1s level, for the metals too. A shift with the hole comes from the cost in total energy of taking an electron from one atom's O 1s, In 3d, Ga 2p or Zn 2p shell and out of the cell, while the valence electrons relax, without spin, and the atoms and the other core electrons are held. That cost less the 1s level's depth is set against its mean over eight O, or two atoms of that metal, drawn at random from the perfect cell, and the difference is added to the initial-state shift. A defect's cell is aligned with the perfect one on the levels of the half of the atoms that lie furthest from the defect. The atoms described are any hydroxyl's O, the nearest metal to any H on metal and, where electrons are trapped, the nearby metal or pair of metals whose spheres gain most s electrons in r²SCAN. Beside an H, those must also match the metals that hold the electrons in our DFT code. If that leaves no O or no metal, the most changed one is added, which is that within 4 Å whose 1s level the defect moves most, up or down. In, Ga and Zn count as bonded to O within 2.65, 2.35 and 2.5 Å, and to H within 2.45, 2.2 and 2.25, and H to O within 1.3.", "film's_making": "The film is modelled by 8 cubic, periodic and stoichiometric cells of 154 atoms, with no surface and no hydrogen of their own. A learned potential cooled each from a melt, at 10 K/ps from 1,900 to 700 K, at no pressure. r²SCAN relaxed the cells to zero pressure, though a cube keeps a shear stress of about 1 GPa, and aged them: it put a vacancy (neutral, and +2) or a proton at each O, or a hydride beside each metal atom, relaxed, undid that and relaxed again, and kept any form that was over 0.04 eV lower with no O–O or metal–metal bond. A wider search can still find lower ones. A sputtered or ALD film isn't made so, and its structure may differ.", "known_errors": "An initial-state shift can have the wrong sign beside a defect: in our first 450 or so defects, r²SCAN's hole added 0.4 to 1.0 eV at a hydroxyl, and took 0.3 to 1.0 eV from a metal with trapped electrons, 0.2 ± 0.1 from a hydride's metal and 0.1 ± 0.2 from an O beside a vacancy. Beside a charged defect that was alone, with no free carriers, the shifts would be roughly 0.2 eV higher for each positive charge and lower for each negative one, which can be 100% of them, and that isn't added. The few drawn atoms leave the zero of the shifts with a hole unsure by about 0.04 eV, or 8% of a shift of 0.5 eV. In five defects' cells, a cutoff of 600 eV or four k-points moved r²SCAN's shifts by at most 0.01 eV, or 2% of their mean size. Between gases, such shifts were within about 5% of those of PySCF with all electrons, though each metal had only two or three gases. No larger cell was tried, and no second code has repeated a film.", "lab_check": "Against hydroxyls' measured O 1s shifts in eight crystalline hydroxides and oxyhydroxides, r²SCAN's were 14% (0.16 eV) off on average, mostly too small, which passes our bar of 25%. LAK's and HSE06's were 12% off. In amorphous InGaZnO₄, ZnGa₂O₄ and ZnAl₂O₄, seven separations of O 1s from a metal's line, less the same in that metal's own oxide, were 92% (0.23 eV) off in r²SCAN, which misses that bar, though the sources themselves scatter by 0.1 to 0.3 eV. The shifts of metal–metal bonds in GaSe and InSe had the right sign and were 33% too small, but are too few for a test. No shift at a vacancy or a hydride was checked.", "series": "XPS shifts: single H atoms in oxygen vacancies in amorphous In–Ga–Zn oxide (In:Ga:Zn = 1:3:6)", "cell": {"name": "cell 5, site 106", "atoms_with_no_defect": "In7 Ga21 Zn42 O84", "side_Å": 12.36, "film's_density_g/cm³": 5.44}, "charge": "+1", "hydrogen_is": "H on metal", "metals_about_the_vacant_site_in_the_perfect_film": "GaZn3", "atoms_within_4_Å_of_the_defect_or_described_below,_by_their_numbers_in_this_cell,_xyz_in_Å": "the vacant site: -0.11 0.39 0.56; H 153: 0.00 0.00 0.00; Ga 24: -1.16 0.96 -0.59; Zn 28: -0.26 -1.68 0.50; Zn 29: 0.39 0.77 2.48; O 114: -1.89 1.99 0.73; O 110: 1.84 1.52 1.42; O 92: -0.12 -1.22 2.36; Zn 67: 1.31 2.35 -0.35; O 118: -0.15 2.10 -1.70; O 147: -2.49 0.01 -1.40; O 93: -1.43 -2.33 -0.96; O 86: 2.83 -0.44 -0.82; O 103: 1.08 -2.90 -0.29; O 117: 0.08 -0.68 -3.29; O 129: -0.21 2.57 3.15; Zn 51: -1.12 3.48 1.68; In 3: 3.36 0.10 1.16; Ga 17: 2.50 -2.20 -1.19; Ga 7: -1.00 -2.03 -2.78; O 79: 0.63 3.90 0.70; O 111: -2.53 0.13 3.32; Ga 11: -1.07 -0.81 3.96; Zn 40: 0.07 1.24 -3.53; Zn 30: -3.30 -1.66 -0.77; O 133: -3.25 -1.93 1.15; O 126: 0.34 0.29 4.50", "atoms": [{"line": "O 1s of atom 92", "is": "the most changed O within 4 Å", "neighbours_(and_how_many_O_each_metal_has)": "Ga at 1.91 Å (4 O), Zn at 1.92 Å (3 O), Zn at 2.07 Å (4 O), Zn at 2.39 Å (5 O)", "from_the_defect_Å": 2.42, "in_the_perfect_film": "Ga at 1.83 Å (4 O), Zn at 1.93 Å (4 O), Zn at 1.98 Å (5 O)", "moved_from_there_Å": 0.57, "initial-state_shift_in_r²SCAN_eV": 0.27, "of_which_the_change_from_the_perfect_film_eV": 0.61, "shift_with_the_hole_eV": {"r²SCAN": 0.09, "LAK": 0.09, "HSE06": 0.08}}, {"line": "Ga 2p of atom 24", "is": "the nearest metal to an H on metal", "neighbours": "O at 1.82, 1.82 and 1.88 Å; H at 1.62 Å; nearest metal Zn at 2.85 Å", "from_the_defect_Å": 1.62, "in_the_perfect_film": "O at 1.83, 1.83, 1.85 and 1.91 Å; nearest metal Zn at 2.87 Å", "moved_from_there_Å": 0.42, "initial-state_shift_in_r²SCAN_eV": 0.23, "of_which_the_change_from_the_perfect_film_eV": 0.44, "shift_with_the_hole_eV": {"r²SCAN": 0.06, "LAK": 0.05, "HSE06": 0.05}}], "other_atoms_within_4_Å": {"columns": "the atom (and its neighbours), its distance from the defect in Å, its initial-state shift in r²SCAN, and the change in that from the perfect film, in eV", "rows": ["Zn 28 (3 O and 1 H, was 4 O) 1.77 0.85 0.82", "Zn 29 (4 O) 2.02 0.62 0.39", "O 114 (Ga2Zn) 2.40 -0.21 -0.02", "O 110 (In2Zn2) 2.40 0.40 0.48", "Zn 67 (4 O, was 5 O) 2.58 0.14 0.25", "O 118 (GaZn3) 2.70 0.53 0.23", "O 147 (Ga2Zn) 2.86 -0.06 0.09", "O 93 (InGaZn2) 2.90 0.18 0.09", "O 86 (InGaZn) 2.98 -0.16 -0.11", "O 103 (InGaZn2) 3.10 -0.12 -0.10", "O 117 (GaZn2) 3.37 -0.23 -0.01", "O 129 (InZn3) 3.39 -0.16 0.13", "Zn 51 (4 O) 3.44 -0.10 0.13", "In 3 (5 O) 3.53 -0.02 0.03", "Ga 17 (4 O) 3.54 -0.19 -0.11", "Ga 7 (4 O) 3.58 0.07 -0.01", "O 79 (InZn3) 3.58 -0.11 0.15", "O 111 (Ga2Zn) 3.69 0.18 -0.28", "Ga 11 (4 O) 3.73 0.14 0.10", "Zn 40 (5 O, was 4 O) 3.74 -0.07 0.01", "Zn 30 (4 O) 3.77 0.12 0.10", "O 133 (GaZn2) 3.95 -0.07 0.07", "O 126 (GaZn3) 3.96 0.13 -0.17"]}, "initial-state_shifts_in_r²SCAN_of_the_cell's_83_O": {"mean_change_from_the_perfect_film_of_the_14_within_4_Å_eV": 0.08, "greatest_eV": {"here": 1.06, "at_the_same_sites_in_the_perfect_film": 1.12}, "number_over_+0.8_eV": {"here": 2, "at_the_same_sites_in_the_perfect_film": 2}}, "rough_addition_to_the_shifts_beside_the_defect_if_it_were_alone,_with_no_background_or_free_carriers,_as_a_point_charge_in_the_film's_calculated_static_permittivity_eV": 0.23, "mean_seconds_for_one_hole_on_16_vCPUs,_with_the_last_two_starting_from_r²SCAN's_orbitals": {"the start in PBEsol": 206, "r²SCAN": 260, "LAK": 346, "HSE06": 2570}, "run_times": ["r²SCAN ground state, with core levels and field gradients, in VASP, 2 runs (154 atoms): 434 to 549 s each on 16 vCPUs (AMD EPYC).", "single points with a core hole in r²SCAN, then LAK, then HSE06, in VASP, 2 runs (154 atoms): 2,446 to 4,320 s each on 16 vCPUs (AMD EPYC).", "LAK ground state, with core levels and field gradients, in VASP (154 atoms): 569 s on 16 vCPUs (AMD EPYC).", "HSE06 ground state, with core levels and field gradients, in VASP (154 atoms): 2,587 s on 16 vCPUs (AMD EPYC)."]}